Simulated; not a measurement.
{"formula": "CrMn3Co4", "space_group": "I4/mmm", "property": "electric field gradients and quadrupole couplings", "method": {"name": "r²SCAN", "program": "dft", "known_error": "In our tests on 74 crystals, none a known magnet or with a U, 83 quadrupole couplings lay typically 10% from the measured ones, but small ones can be far off, and in four salts with nearly degenerate d orbitals Fe's Mössbauer splittings were mostly 1.6 to 3 times too large."}, "notes": ["The gradients are for atoms at rest. Vzz is the tensor's principal value of largest size. A coupling is the size of eQVzz/h, for the isotope's tabulated quadrupole moment Q (Stone, IAEA, INDC(NDS)-0833, 2021). A site's number counts its element's sites in the structure's order.", "The gradients are those of the magnetic state, whose order, uneven filling of the orbitals or slight distortion can give a site a gradient or an asymmetry that the structure's symmetry forbids. Where it makes a site's atoms differ, the largest is given. An NQR line leaves out the hyperfine field of that order, which would split it.", "The remaining notes are on the crystal's structure and ground state.", "r²SCAN puts the magnetic metals Cr, Fe and Co too low in energy beside many of their compounds, so one that has been made can seem unstable, most of all where that element is among its competing phases.", "r²SCAN can give a metal moments that are too large, or that the real one lacks, and can choose the wrong order.", "r²SCAN's large moments on Mn made several metals' volumes over 5% too large in our tests."], "caution": "Some of these results are doubtful; see the notes after them.", "values": {"sites": {"Cr": {"Vzz_1e21_V_per_m2": 0.4, "asymmetry": 0.0, "isotope": "53Cr", "quadrupole_coupling_size_MHz": 1.44, "highest_NQR_line_MHz": 0.718}, "Mn1": {"Vzz_1e21_V_per_m2": -2.31, "asymmetry": 0.0, "isotope": "55Mn", "quadrupole_coupling_size_MHz": 18.4, "highest_NQR_line_MHz": 5.52}, "Mn2": {"Vzz_1e21_V_per_m2": 0.75, "asymmetry": 0.0, "isotope": "55Mn", "quadrupole_coupling_size_MHz": 5.99, "highest_NQR_line_MHz": 1.8}, "Co": {"Vzz_1e21_V_per_m2": 1.66, "asymmetry": 0.71, "Vzz_axis": "at right angles to c", "isotope": "59Co", "quadrupole_coupling_size_MHz": 16.9, "highest_NQR_line_MHz": 3.42}}}, "structure": {"cell": {"a": 4.043, "c": 11.613}, "sites": [["Cr", "2a", 0, 0, 0], ["Mn", "2b", 0, 0, 0.5], ["Mn", "4e", 0, 0, 0.2512], ["Co", "8g", 0, 0.5, 0.1233]], "relaxed_in": "r²SCAN", "starting_structure": "a calculated one from the Alexandria database"}, "ground_state": {"method": "r²SCAN", "program": "dft", "energy_above_hull_meV_per_atom": 95, "magnetic_order": "ferrimagnetic"}, "notes_on_the_results": {"notes": ["By Löwdin's projections, Co's d orbitals hold 7.82 electrons, and dxy + dx²−y² − (dxz + dyz)/2 − dz² is +0.05, with z along the axis of Vzz. These counts move charge from anions to cations, so they compare only between sites with like neighbours, and to about 0.03 electron. A positive imbalance makes Vzz more positive, but uneven p orbitals, which aren't counted, often outweigh it.", "At Cr, Mn1 and Mn2, a coarser mesh of k-points may change the gradient by up to a quarter, or by 0.04 × 10²¹ V/m² where it is small."]}, "run_times": {"this_property": ["r²SCAN single point with electric field gradients, 2 runs (8 atoms, spin-polarised): 43 s (1,944 k-points) and 75 s (4,000 k-points) on 16 vCPUs (AMD EPYC).", "r²SCAN single point (8 atoms, 864 k-points, spin-polarised): 85 s on 4 vCPUs (AMD EPYC).", "Together these used 37 vCPU-minutes."]}}